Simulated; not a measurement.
{"formula": "C17H12ClNO5", "space_group": "P-1", "property": "effective masses", "method": {"name": "r²SCAN+rVV10 without spin–orbit coupling or phonons, as the bare bands' conductivity masses, averaged over each edge's carriers at 300 K", "program": "The DFT code and BoltzTraP2 26.3.1"}, "notes": ["A carrier's mass is the harmonic mean over directions.", "The distance to the next band is the least at one k-point, among the states within 0.1 eV of the edge.", "A density-of-states mass gives the effective density of states at 300 K, and can lie under the conductivity mass where a band isn't parabolic.", "Values are capped at 50 mₑ. A heavier mass is only rough, and the interpolation's noise can make it far too light.", "Coordinates of k are in the reciprocal axes of the conventional cell.", "The remaining notes are on the crystal's structure and ground state.", "In a crystal of molecules, the gap in r²SCAN+rVV10 was typically 35 to 45% narrower than by G₀W₀ in our tests."], "structure": {"cell": {"a": 6.871, "b": 9.658, "c": 11.924, "alpha": 111.46, "beta": 95.31, "gamma": 96.6}, "sites": [["C", "2i", 0.0037, 0.292, 0.1452], ["C", "2i", 0.0346, 0.6693, 0.4385], ["C", "2i", 0.0414, 0.3044, 0.3607], ["C", "2i", 0.0919, 0.6873, 0.5566], ["C", "2i", 0.1226, 0.1676, 0.0906], ["C", "2i", 0.1688, 0.3367, 0.5954], ["C", "2i", 0.2216, 0.7736, 0.1735], ["C", "2i", 0.2372, 0.3578, 0.7225], ["C", "2i", 0.2426, 0.314, 0.3936], ["C", "2i", 0.2663, 0.7119, 0.7314], ["C", "2i", 0.2632, 0.6293, 0.1127], ["C", "2i", 0.3031, 0.3282, 0.5124], ["C", "2i", 0.3208, 0.085, 0.9336], ["C", "2i", 0.3565, 0.8786, 0.2691], ["C", "2i", 0.4383, 0.5892, 0.1491], ["C", "2i", 0.4262, 0.3084, 0.7526], ["C", "2i", 0.469, 0.1633, 0.6948], ["H", "2i", 0.0935, 0.4013, 0.1649], ["H", "2i", 0.1233, 0.7193, 0.9215], ["H", "2i", 0.1376, 0.6624, 0.3737], ["H", "2i", 0.0854, 0.8062, 0.1456], ["H", "2i", 0.1612, 0.5481, 0.036], ["H", "2i", 0.2491, 0.0392, 0.8393], ["H", "2i", 0.3474, 0.3082, 0.3301], ["H", "2i", 0.3291, 0.993, 0.3132], ["H", "2i", 0.3262, -0.0038, 0.9688], ["H", "2i", 0.4589, 0.3342, 0.5417], ["H", "2i", 0.4688, 0.1448, 0.9419], ["H", "2i", 0.4732, 0.4773, 0.103], ["O", "2i", 0.1371, 0.0634, 0.1221], ["O", "2i", 0.1438, 0.4188, 0.8045], ["O", "2i", 0.2065, 0.1936, 0.0026], ["O", "2i", 0.2797, 0.6982, 0.6131], ["O", "2i", 0.4076, 0.7217, 0.8034], ["N", "2i", 0.0704, 0.7117, 0.7469], ["Cl", "2i", 0.2927, 0.0247, 0.5845]], "relaxed_in": "r²SCAN+rVV10", "starting_structure": "a measured one from the Crystallography Open Database"}, "values": {"electron_mass_mₑ": 17, "electron_masses_by_direction_mₑ": {"along a": 5.8, "at 4° from c": "over 50", "at 2° from the normal to the ac plane": "over 50"}, "electron_density_of_states_mass_mₑ": 9.9, "effective_density_of_conduction_states_at_300_K_per_cm3": 7.8e+20, "conduction_bottom_at": "zone-boundary point k = (0, 0, 0.5)", "distance_to_the_next_conduction_band_eV": 0.09, "hole_mass_mₑ": 28, "hole_masses_by_direction_mₑ": {"along [110]": 16, "at 20° from [1−10]": 25, "normal to the ab plane": "over 50"}, "hole_density_of_states_mass_mₑ": 8.8, "effective_density_of_valence_states_at_300_K_per_cm3": 6.5e+20, "valence_top_at": "zone-boundary point k = (0.5, −0.5, 0.5)", "distance_to_the_next_valence_band_eV": 0.21}, "ground_state": {"method": "r²SCAN+rVV10", "program": "dft", "energy_above_hull_meV_per_atom": 265, "magnetic_order": "none"}, "notes_on_the_results": {"notes": ["Electrons, whose edge lies at the zone-boundary point k = (0, 0, 0.5): 5.78 mₑ along a, 220 at 4° from c and 1200 at 2° from the normal to the ac plane, with a harmonic mean of 16.8. Their density-of-states mass, with all bands and valleys, is 9.86 mₑ. At the edge's own wavevector, the next band lies 0.11 eV higher. Among the states within 0.1 eV of the edge, that vertical distance falls to about 0.09 eV.", "Holes, whose edge lies at the zone-boundary point k = (0.5, −0.5, 0.5): 16.2 mₑ along [110], 25.0 at 20° from [1−10] and 190 normal to the ab plane, with a harmonic mean of 28.0. Their density-of-states mass, with all bands and valleys, is 8.78 mₑ. At the edge's own wavevector, the next band lies 0.33 eV lower. Among the states within 0.1 eV of the edge, that vertical distance falls to about 0.21 eV.", "The remaining notes are on the crystal's structure and ground state.", "Its volume ends 8% smaller than in the measured structure from which it began. The calculation leaves out thermal and zero-point expansion."], "on_the_method": {"known_error": "We have no test on crystals of molecules or on bands as narrow as its electrons' and holes', whose masses depend strongly on the functional, and whose real carriers often hop as small polarons."}}, "run_times": {"this_property": ["r²SCAN+rVV10 single point with band energies, 4 runs (72 atoms, 18 k-points): from 19 s (bands at 50 k-points) to 75 s (bands at 320 k-points) on 16 vCPUs, summing to 3.2 min.", "BoltzTraP2, band interpolation and Boltzmann transport (72 atoms, 6 bands, 50 irreducible k-points): 2 s on 4 vCPUs (AMD EPYC).", "Together these used 52 vCPU-minutes."]}}